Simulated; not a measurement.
{"formula": "Ag2SnGeSe4", "space_group": "Pmn2_1", "property": "band gap", "method": {"name": "HSE06, without phonons or spin–orbit coupling, but for the values that name the coupling", "program": "dft", "known_error": "In our tests on 80 compounds of Cu or Ag, HSE06 missed the measured gap by 0.35 eV on average, and was usually too narrow."}, "notes": ["HSE06's band edges were sought on its k-mesh, at points where the ground state's bands lie at or near their edges, and where its own levels pointed to a narrower gap. So a place that symmetry doesn't fix is usually taken from those bands, and is only rough.", "The change that spin–orbit coupling makes to the gap is from HSE06 made self-consistent with it.", "Coordinates of k are in the reciprocal axes of the conventional cell."], "structure": {"cell": {"a": 9.59, "b": 6.735, "c": 6.461}, "sites": [["Ag", "4b", 0.2456, 0.2037, 0], ["Sn", "2a", 0, 0.7373, 0.0349], ["Ge", "2a", 0, 0.3411, 0.4972], ["Se", "2a", 0, 0.3424, 0.1245], ["Se", "2a", 0, 0.6772, 0.6116], ["Se", "4b", 0.2096, 0.186, 0.5951]], "relaxed_in": "r²SCAN+rVV10", "starting_structure": "a calculated one from the Alexandria database"}, "values": {"band_gap_eV": 1.52, "gap_type": "indirect", "valence_top_at": "zone-boundary point k = (0.5, 0.5, 0.5)", "conduction_bottom_at": "near k = (0.5, 0.2, 0.25)", "least_direct_gap_eV": 1.71, "least_direct_gap_at": "near k = (0.5, 0.33, 0.33)", "band_gap_with_spin_orbit_eV": 1.47, "least_direct_gap_with_spin_orbit_eV": 1.64}, "ground_state": {"method": "r²SCAN+rVV10", "program": "dft", "energy_above_hull_meV_per_atom": 37, "band_gap_eV": 1.14, "band_gap_with_spin_orbit_eV": 1.1, "magnetic_order": "none"}, "run_times": {"this_property": ["HSE06 single point with band energies (16 atoms, 54 k-points, bands at 10 k-points): 62 s on 32 vCPUs (AMD EPYC).", "HSE06 single point with band energies (16 atoms, 8 k-points, bands at 3 k-points): 34 s on 16 vCPUs (AMD EPYC).", "HSE06+SOC single point with band energies (16 atoms, 8 k-points, bands at 3 k-points): 2.2 min on 32 vCPUs (AMD EPYC).", "Together these used 1.9 vCPU-hours."]}}